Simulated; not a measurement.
{"material": "amorphous SiO₂/largely crystalline HfO₂ with an oxide layer of Nd, at 3.6×10¹⁴ cations/cm²", "family": "thinner and thicker dipole layers between amorphous silica and largely crystalline hafnia", "design": {"dopant": "Nd", "codopant": null, "share": 50, "cations": 4}, "added_cations_1e14_per_cm2": {"Nd": 3.63}, "method": "Learned potentials made this structure. NEP89 quenched the two films, and PET-MAD relaxed them, and then, with every mass set to 25 u, melted the middle of the stack at 5000 K, held it at 3200 K for 4.5 ps, cooled it to 1400 K in 9 ps and then to 100 K, and relaxed it. r²SCAN in our DFT code at 500 eV (PAW, Γ point, dipole correction) then relaxed it for up to 12 steps, towards 0.12 eV/Å. Atoms tagged 0 stayed where the potentials put them, and those tagged 2 moved as one body. The undoped stacks' and crystalline oxides' values were calculated beforehand in our DFT code, with the same PAW files. A threshold shift is the vacuum step of a blank, which is the same stack with a layer of HfO₂, less this stack's. The learned potential is poor for open 4f shells, so it melted La in place of Nd, and only the DFT relaxation tells the two apart. There Nd is trivalent, with its 4f electrons held in the core, so their levels are left out of the gap. The blank's layer has as many cations as this one. What HSE06 adds to the blank is taken from a blank with eight. No cell was tested for whether bonds still join the silica to the hafnia.", "check_against_measurements": "At this dose the method failed its check. With La, Al and Y, mean shifts from the blank were 0.165 V off, where predicting no shift gives 0.166, though the three came out in the measured order. From the stack with no layer, which wasn't the check's zero, they were 0.05 V off. The measured values were interpolated or scaled from other doses, and the other elements and quantities are unchecked at this one. No measured shift was compared for Nd.", "limits": "There is no silicon channel, gate metal or fixed charge, and the layer was put at the interface by hand. The potentials have no explicit long-range electrostatics. PET-MAD's energies favour large dipoles more than r²SCAN's do, so it probably exaggerates differences between layers. The slab's free faces can set its gap. The melt's height is fixed by an assumed volume for each oxide, which the added thickness mostly repeats.", "note": "This is one small glass. Its step scatters from glass to glass by 0.6 to 1.2 V, depending on the layer, so only the mean of many is a prediction. A state's shares are as our DFT code divides it among the atoms, and another division would give other shares.", "caution": "Some of these results are doubtful; see the notes after them.", "zero_of_the_shifts": "The blank only adds HfO₂ to HfO₂, which should shift nothing, yet its vacuum step lies 0.21 ± 0.05 V from that of the stack with no layer, for an unknown cause. So the zero of these shifts is unsure by about that much, and those from the blank were mostly more negative than the measured ones.", "threshold_shift_of_all_cells_V": {"mean": -0.3, "standard_error": 0.073, "cells": 127, "mean_from_the_stack_with_no_layer": -0.086}, "r2SCAN": {"vacuum_step_hafnia_less_silica_eV": -0.959, "slab_gap_eV": 4.442, "highest_filled_state_shares": {"O": 0.95, "Si": 0.01, "Hf": 0.04, "Nd": 0.0}, "lowest_empty_state_shares": {"O": 0.4, "Si": 0.0, "Hf": 0.6, "Nd": 0.01}, "threshold_shift_V": -0.469, "largest_force_left_eV_per_angstrom": 0.088, "dopants": {"Nd": {"effective_coordination_number": 4.54, "oxygen_bond_angstrom": 2.344, "share_of_its_oxygens_on_Si": 0.71, "share_of_its_oxygens_on_Hf": 0.47}}, "Si_O_Si_bridges": 40, "oxygens_on_one_Si": 16, "O_O_bonds": 0}, "structure_from_the_learned_potentials": {"cell_angstrom": [10.5, 10.5, 28.0], "elements": "O O O O O Si Si O O O O O O O Si O O Si O O O Si Si Si Si O O Si O O O Si O Si O O O O O O O Si O O O Si O Si O O Si Si O O Si O Si O O Si Si O O O Si O Si O O Si O Si O O O O Hf Hf O Hf Hf O O O O O O O O Hf O O Hf Hf O Hf O Hf Hf O O O Hf O Hf Hf O Hf O Hf O O O O Hf O Hf Hf O Hf O Hf O Hf O O O O O O O O O O O O O O O Hf Hf Hf O O O O Nd Nd Nd Nd O O O O", "tags": "0001000011000001111000010111010011111001001001101011111011010011100111102112122122111112222121222111112112221121221212221112111222121122212121121111111111", "positions_angstrom": [[8.595, 2.858, 5.252], [7.49, 2.323, 7.562], [4.572, 2.184, 7.847], [5.614, 6.862, 12.192], [8.938, 7.068, 8.504], [7.246, 3.088, 6.153], [4.482, 1.883, 6.257], [7.182, 4.684, 6.436], [9.941, 2.349, 14.382], [4.021, 0.301, 9.783], [0.291, 10.341, 7.917], [3.583, 8.041, 5.8], [9.866, 8.601, 6.21], [5.073, 6.066, 6.364], [10.054, 2.414, 5.854], [2.364, 2.772, 14.798], [2.758, 4.118, 12.612], [4.457, 1.791, 9.426], [3.372, 2.67, 10.294], [5.875, 2.416, 5.573], [7.478, 7.368, 6.402], [3.532, 6.531, 6.404], [8.811, 2.454, 8.484], [5.744, 8.103, 11.206], [6.568, 6.095, 6.939], [8.968, 3.765, 9.372], [2.1, 9.092, 10.483], [5.997, 2.525, 11.638], [2.935, 6.519, 7.925], [3.268, 5.189, 10.142], [10.207, 0.818, 5.516], [3.209, 9.513, 6.388], [5.151, 3.951, 11.597], [0.808, 9.581, 11.341], [1.031, 9.736, 14.929], [4.66, 10.044, 14.272], [8.988, 1.159, 9.449], [2.65, 5.409, 5.59], [6.499, 6.269, 8.56], [5.933, 2.015, 10.094], [4.184, 0.282, 6.012], [2.167, 3.931, 6.132], [0.754, 5.465, 9.433], [8.343, 9.506, 8.029], [10.048, 2.59, 7.464], [7.762, 6.725, 9.564], [10.429, 3.999, 11.489], [9.527, 10.202, 8.926], [8.66, 5.834, 10.608], [0.786, 3.398, 5.428], [3.559, 4.013, 11.211], [0.125, 8.58, 14.198], [10.019, 9.547, 10.319], [4.529, 8.247, 10.1], [3.152, 4.154, 14.249], [2.064, 4.099, 7.766], [3.441, 9.315, 9.582], [0.417, 8.608, 12.586], [1.741, 9.798, 5.792], [9.939, 4.819, 10.213], [8.673, 8.107, 7.234], [3.147, 9.31, 7.99], [1.079, 0.529, 12.018], [5.863, 9.542, 11.934], [5.821, 0.012, 13.225], [3.262, 2.797, 5.727], [2.335, 5.307, 8.837], [7.151, 7.962, 10.373], [7.419, 2.945, 12.204], [9.025, 3.343, 15.263], [7.185, 0.145, 14.025], [0.245, 10.005, 6.326], [4.002, 2.793, 22.681], [4.931, 2.769, 19.019], [9.854, 3.329, 16.688], [1.56, 2.792, 22.742], [9.294, 1.056, 18.617], [2.71, 4.542, 22.316], [9.21, 8.041, 20.727], [1.364, 9.791, 17.251], [0.121, 6.291, 21.217], [9.25, 9.797, 22.678], [5.162, 6.326, 19.061], [5.312, 8.013, 17.038], [2.69, 6.269, 18.238], [5.176, 9.783, 19.061], [2.365, 3.444, 17.885], [9.25, 2.796, 22.68], [6.808, 2.794, 22.735], [2.709, 1.041, 22.315], [6.49, 1.044, 20.916], [7.611, 4.785, 17.844], [7.956, 4.543, 22.309], [3.801, 4.606, 18.632], [1.56, 9.79, 22.74], [0.123, 2.793, 21.211], [9.212, 1.05, 20.724], [1.31, 2.513, 16.559], [4.098, 0.86, 18.485], [6.976, 6.428, 15.294], [2.712, 8.301, 16.697], [10.377, 5.635, 16.836], [2.709, 8.04, 22.317], [2.671, 0.908, 16.744], [9.076, 6.634, 15.58], [5.371, 6.294, 21.207], [6.485, 4.544, 20.918], [7.956, 8.043, 22.309], [8.924, 4.836, 14.577], [6.419, 2.932, 17.286], [3.962, 1.044, 20.73], [5.105, 4.571, 17.082], [6.809, 6.294, 22.733], [4.002, 9.796, 22.687], [9.325, 8.205, 18.62], [3.961, 8.048, 20.73], [3.902, 8.089, 18.481], [7.959, 1.044, 22.307], [1.238, 1.043, 20.926], [0.125, 9.791, 21.211], [10.125, 6.328, 19.185], [9.484, 4.533, 18.464], [2.708, 9.798, 18.758], [5.372, 2.793, 21.208], [5.219, 1.454, 12.607], [4.738, 4.14, 14.332], [10.42, 2.817, 19.124], [1.236, 4.544, 20.93], [1.562, 6.291, 22.748], [4.005, 6.294, 22.684], [0.056, 9.821, 19.105], [6.81, 9.794, 22.735], [2.517, 5.282, 15.224], [9.053, 8.486, 14.657], [9.207, 4.55, 20.725], [3.958, 4.548, 20.727], [9.25, 6.293, 22.689], [5.499, 1.132, 17.014], [1.238, 8.038, 20.928], [1.639, 6.584, 16.44], [5.371, 9.794, 21.212], [6.3, 6.266, 17.191], [8.213, 9.918, 18.026], [6.487, 8.045, 20.918], [7.49, 2.899, 15.586], [0.548, 7.081, 14.711], [6.764, 9.728, 16.127], [6.537, 5.141, 13.378], [2.7, 0.567, 13.958], [9.618, 2.069, 12.171], [7.792, 2.292, 18.501], [0.115, 0.918, 17.051], [8.073, 7.345, 17.314], [0.142, 8.153, 17.109]]}, "structure_after_r2SCAN": {"cell_angstrom": [10.5, 10.5, 28.0], "elements": "O O O O O Si Si O O O O O O O Si O O Si O O O Si Si Si Si O O Si O O O Si O Si O O O O O O O Si O O O Si O Si O O Si Si O O Si O Si O O Si Si O O O Si O Si O O Si O Si O O O O Hf Hf O Hf Hf O O O O O O O O Hf O O Hf Hf O Hf O Hf Hf O O O Hf O Hf Hf O Hf O Hf O O O O Hf O Hf Hf O Hf O Hf O Hf O O O O O O O O O O O O O O O Hf Hf Hf O O O O Nd Nd Nd Nd O O O O", "tags": "0001000011000001111000010111010011111001001001101011111011010011100111102112122122111112222121222111112112221121221212221112111222121122212121121111111111", "positions_angstrom": [[8.595, 2.858, 5.252], [7.49, 2.323, 7.562], [4.572, 2.184, 7.847], [5.71, 6.808, 12.122], [8.938, 7.068, 8.504], [7.246, 3.088, 6.153], [4.482, 1.883, 6.257], [7.182, 4.684, 6.436], [10.039, 2.364, 14.124], [4.106, 0.282, 9.772], [0.291, 10.341, 7.917], [3.583, 8.041, 5.8], [9.866, 8.601, 6.21], [5.073, 6.066, 6.364], [10.054, 2.414, 5.854], [2.524, 2.903, 14.697], [2.923, 4.22, 12.538], [4.532, 1.771, 9.415], [3.481, 2.672, 10.299], [5.875, 2.416, 5.573], [7.478, 7.368, 6.402], [3.532, 6.531, 6.404], [8.811, 2.454, 8.484], [5.787, 8.082, 11.179], [6.568, 6.095, 6.939], [8.97, 3.781, 9.347], [2.162, 9.091, 10.423], [6.113, 2.545, 11.551], [2.935, 6.519, 7.925], [3.335, 5.193, 10.079], [10.207, 0.818, 5.516], [3.209, 9.513, 6.388], [5.311, 3.994, 11.476], [0.905, 9.633, 11.269], [1.246, 9.842, 14.779], [4.723, 10.161, 14.23], [8.983, 1.161, 9.448], [2.65, 5.409, 5.59], [6.499, 6.269, 8.56], [6.033, 2.001, 10.021], [4.184, 0.282, 6.012], [2.167, 3.931, 6.132], [0.765, 5.488, 9.428], [8.343, 9.506, 8.029], [10.048, 2.59, 7.464], [7.768, 6.723, 9.564], [10.484, 3.968, 11.429], [9.527, 10.202, 8.926], [8.666, 5.824, 10.607], [0.786, 3.398, 5.428], [3.707, 4.053, 11.147], [0.319, 8.683, 14.096], [10.064, 9.595, 10.315], [4.583, 8.214, 10.056], [3.369, 4.242, 14.147], [2.064, 4.099, 7.766], [3.513, 9.304, 9.558], [0.531, 8.656, 12.49], [1.741, 9.798, 5.792], [9.956, 4.818, 10.199], [8.673, 8.107, 7.234], [3.147, 9.31, 7.99], [1.193, 0.589, 11.921], [5.842, 9.523, 11.904], [5.869, 0.047, 13.15], [3.262, 2.797, 5.727], [2.335, 5.307, 8.837], [7.199, 7.993, 10.344], [7.545, 2.943, 12.104], [9.223, 3.431, 15.0], [7.281, 0.168, 13.867], [0.245, 10.005, 6.326], [4.261, 2.936, 22.443], [5.209, 2.911, 18.789], [10.066, 3.439, 16.414], [1.82, 2.935, 22.504], [9.513, 1.187, 18.391], [2.969, 4.685, 22.078], [9.469, 8.184, 20.489], [1.604, 9.918, 17.083], [0.38, 6.434, 20.979], [9.51, 9.94, 22.439], [5.432, 6.48, 18.828], [5.546, 8.159, 16.796], [2.939, 6.407, 18.063], [5.441, 9.924, 18.823], [2.638, 3.572, 17.748], [9.509, 2.939, 22.442], [7.068, 2.937, 22.496], [2.968, 1.184, 22.077], [6.749, 1.187, 20.678], [7.855, 4.941, 17.565], [8.215, 4.686, 22.07], [4.066, 4.755, 18.417], [1.819, 9.933, 22.502], [0.382, 2.936, 20.973], [9.472, 1.193, 20.486], [1.521, 2.654, 16.473], [4.358, 1.001, 18.257], [7.184, 6.496, 15.052], [2.938, 8.426, 16.522], [10.596, 5.738, 16.631], [2.968, 8.183, 22.079], [2.895, 1.045, 16.564], [9.275, 6.698, 15.374], [5.63, 6.437, 20.969], [6.745, 4.687, 20.679], [8.216, 8.186, 22.071], [9.14, 4.926, 14.319], [6.65, 3.074, 17.052], [4.221, 1.187, 20.492], [5.34, 4.708, 16.855], [7.069, 6.437, 22.495], [4.262, 9.939, 22.449], [9.552, 8.33, 18.386], [4.22, 8.191, 20.492], [4.15, 8.232, 18.258], [8.218, 1.187, 22.069], [1.497, 1.186, 20.688], [0.384, 9.934, 20.972], [10.336, 6.456, 18.954], [9.701, 4.647, 18.228], [2.966, 9.938, 18.574], [5.631, 2.936, 20.97], [5.299, 1.494, 12.51], [4.952, 4.134, 14.198], [10.705, 2.944, 18.853], [1.495, 4.687, 20.692], [1.821, 6.434, 22.51], [4.264, 6.437, 22.446], [0.291, 9.952, 18.881], [7.069, 9.937, 22.497], [2.795, 5.417, 15.099], [9.253, 8.6, 14.561], [9.466, 4.693, 20.487], [4.217, 4.691, 20.489], [9.51, 6.436, 22.45], [5.782, 1.244, 16.808], [1.497, 8.181, 20.69], [1.864, 6.711, 16.28], [5.63, 9.938, 20.973], [6.52, 6.403, 16.94], [8.457, 10.063, 17.789], [6.746, 8.188, 20.68], [7.669, 3.064, 15.333], [0.764, 7.181, 14.564], [6.98, 9.82, 15.98], [6.738, 5.12, 13.242], [2.819, 0.737, 13.846], [9.699, 2.009, 11.994], [8.074, 2.496, 18.258], [0.342, 1.036, 16.85], [8.277, 7.495, 17.081], [0.395, 8.266, 16.932]]}, "notes_on_the_results": {"known_limit": "Where our DFT code holds a lanthanide's 4f shell in the core, it uses pslibrary's PAW files with an added f projector. That projector was set by agreement with VASP, so a repeat in VASP isn't wholly independent. "}, "run_times": ["melt and quench of 2 cells with the learned potential PET-MAD, 64 runs (154 atoms): 2,499 to 5,071 s each on 4 vCPUs (AMD EPYC, Intel Xeon).", "r²SCAN relaxation in our DFT code, 127 runs (154 atoms): 107 to 627 s each on 16 vCPUs (AMD EPYC, Intel Xeon).", "HSE06 single point in our DFT code, 4 runs (154 atoms): 523 to 857 s each on 16 vCPUs (AMD EPYC, Intel Xeon)."]}